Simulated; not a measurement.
{"formula": "CaMg5Sn6", "space_group": "C2/m", "property": "relaxed structure and formation energy", "method": {"name": "r²SCAN", "program": "dft", "known_error": "On alloys and other crystals with few anions or none in our tests, it missed measured formation enthalpies by 0.05 eV per atom and volumes by 1.5% on average. Its competing phases and elements may have used any of our builds. Put on one zero, their energies agreed within 0.13 meV per atom in nine of ten, but about one magnetic run in fifty ended in another state."}, "notes": ["A learned potential took the relaxation's first steps, and DFT finished it. No distortion of lower symmetry was looked for, except any that an order of spins or orbitals brings, so the crystal may be unstable against one.", "The values with spin–orbit coupling rest on a further run, with no atom moved. All the others leave it out.", "The hull is built from a list of measured and predicted phases of these elements, in the same method. Most of those were relaxed by a learned potential and then loosely by DFT, which in a few left the potential's cell as it was.", "The states at the Fermi level are averaged over about 0.1 eV.", "A label such as Mg1 counts that element's sites, in the structure's order.", "The formation energy is relative to fcc Ca, hcp Mg and grey Sn.", "r²SCAN puts grey tin, the reference for Sn, about 0.1 eV per atom too far below white tin, the metal (against the real difference in Mehl et al., arXiv:2010.07168). So a metal's formation energy can be about 0.1 eV too high for each Sn atom, as our fit to measured intermetallics also finds, with a wide scatter. That changes its energy above the hull only where elemental Sn is a competing phase."], "values": {"formation_energy_eV_per_atom": -0.176, "energy_above_hull_meV_per_atom": 123, "cohesive_energy_eV_per_atom": 2.69, "band_gap_eV": 0.0, "states_at_fermi_level_per_eV_per_atom": 0.26, "unenhanced_sommerfeld_coefficient_mJ_per_K2_per_mol_of_atoms": 0.61, "density_g_per_cm3": 4.82, "volume_Å3_per_atom": 25.07, "magnetic_order": "none", "formation_energy_with_spin_orbit_eV_per_atom": -0.176, "band_gap_with_spin_orbit_eV": 0.0, "states_at_fermi_level_with_spin_orbit_per_eV_per_atom": 0.26, "dimensions_of_bonding": 3, "is_polar": false, "nearest_neighbours_Å": {"Mg–Sn": 2.93, "Ca–Sn": 3.21}, "neighbours": {"Ca": "6 Sn at 3.21 Å and 6 Mg (4 at 3.57 and 2 at 3.63 Å)", "Mg1": "6 Sn (2 at 2.93 and 4 at 3.08 Å) and 6 Mg (4 at 3.54 and 2 at 3.58 Å)", "Mg2": "6 Sn (2 at 3.07, 2 at 3.09 and 2 at 3.12 Å), 5 Mg (1 at 3.47, 2 at 3.54 and 2 at 3.60 Å) and 1 Ca at 3.63 Å", "Mg3": "6 Sn (2 at 2.93, 2 at 3.03 and 2 at 3.04 Å), 4 Mg (1 at 3.56, 1 at 3.58 and 2 at 3.60 Å) and 2 Ca at 3.57 Å", "Sn1": "5 Mg (1 at 2.93, 2 at 3.04 and 2 at 3.07 Å), 1 Ca at 3.21 Å and 4 Sn (2 at 3.40 and 2 at 3.45 Å)", "Sn2": "5 Mg at 2.93 to 3.12 Å, 1 Ca at 3.21 Å and 4 Sn at 3.26 to 3.65 Å"}, "lowest_mixture_of_other_formulas": [{"formula": "Mg2Sn", "space_group": "Fm-3m", "share_of_atoms": 0.625, "formation_energy_eV_per_atom": -0.26, "structure_is_from": "the Materials Project"}, {"formula": "CaSn2", "space_group": "R-3m", "share_of_atoms": 0.25, "formation_energy_eV_per_atom": -0.548, "structure_is_by_analogy": true}, {"formula": "Sn", "share_of_atoms": 0.125}], "energy_above_that_mixture_meV_per_atom": 123}, "structure": {"cell": {"a": 9.311, "b": 10.719, "c": 6.183, "beta": 102.81}, "sites": [["Ca", "2a", 0, 0, 0], ["Mg", "2d", 0, 0.5, 0.5], ["Mg", "4g", 0, 0.3383, 0], ["Mg", "4h", 0, 0.1662, 0.5], ["Sn", "4i", 0.2541, 0, 0.7237], ["Sn", "8j", 0.2453, 0.3214, 0.7308]], "relaxed_in": "r²SCAN", "before_relaxation": {"source": "a calculated one from the Alexandria database", "space_group": "C2/m", "cell": {"a": 9.477, "b": 10.348, "c": 6.339, "beta": 101.31}, "sites": [["Ca", "2a", 0, 0, 0], ["Mg", "2d", 0, 0.5, 0.5], ["Mg", "4g", 0, 0.3404, 0], ["Mg", "4h", 0, 0.1665, 0.5], ["Sn", "4i", 0.255, 0, 0.7322], ["Sn", "8j", 0.2443, 0.3266, 0.7362]]}}, "notes_on_the_results": {"notes": ["Another structure of this formula, one from Alexandria in space group Immm, lies 6 meV per atom below the crystal. That structure has a formation energy of −0.182 eV per atom and 24.2 Å³ per atom, and is listed with 12 atoms in its primitive cell. On its own mesh of k-points, that structure's gap is zero in r²SCAN.", "No moments survive from a start with parallel spins."]}, "run_times": {"relaxation_and_ground_state": ["The learned potential PET-MAD, first guess at the structure, which DFT may not use (12 atoms): 8 s on 4 vCPUs (AMD EPYC).", "r²SCAN single point, 2 runs (12 atoms): 7 s (120 k-points, light settings) and 12 s (36 k-points, spin-polarised) on 4 vCPUs (AMD EPYC).", "r²SCAN single point, 2 runs (12 atoms): 9 s (120 k-points, spin-polarised, light settings) and 14 s (288 k-points) on 16 vCPUs (Intel Xeon).", "r²SCAN relaxation, 2 runs (12 atoms): 21 s (144 k-points, 6 steps) and 45 s (288 k-points, 5 steps) on 16 vCPUs (Intel Xeon).", "r²SCAN single point with band energies (12 atoms, 196 k-points, bands at 219 k-points): 39 s on 16 vCPUs (Intel Xeon).", "r²SCAN single point with density of states (12 atoms, 75 k-points, 600-point k-mesh for the density of states): 31 s on 16 vCPUs (Intel Xeon).", "r²SCAN+SOC single point with density of states (12 atoms, 75 k-points, 600-point k-mesh for the density of states): 1.7 min on 16 vCPUs (Intel Xeon).", "Together these used 71 vCPU-minutes."]}}